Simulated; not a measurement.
{"material": "amorphous SiO₂/largely crystalline HfO₂ with an oxide layer of Th, at 3.6×10¹⁴ cations/cm²", "family": "thinner and thicker dipole layers between amorphous silica and largely crystalline hafnia", "design": {"dopant": "Th", "codopant": null, "share": 50, "cations": 4}, "added_cations_1e14_per_cm2": {"Th": 3.63}, "method": "Learned potentials made this structure. NEP89 quenched the two films, and PET-MAD relaxed them, and then, with every mass set to 25 u, melted the middle of the stack at 5000 K, held it at 3200 K for 4.5 ps, cooled it to 1400 K in 9 ps and then to 100 K, and relaxed it. r²SCAN at 500 eV (PAW, Γ point, dipole correction) then relaxed it for up to 12 steps, towards 0.12 eV/Å. Atoms tagged 0 stayed where the potentials put them, and those tagged 2 moved as one body. The undoped stacks' and crystalline oxides' values were calculated beforehand in the DFT code, with the same PAW files. A threshold shift is the vacuum step of a blank, which is the same stack with a layer of HfO₂, less this stack's. The blank's layer has as many cations as this one. What HSE06 adds to the blank is taken from a blank with eight. No cell was tested for whether bonds still join the silica to the hafnia.", "check_against_measurements": "At this dose the method failed its check. With La, Al and Y, mean shifts from the blank were 0.165 V off, where predicting no shift gives 0.166, though the three came out in the measured order. From the stack with no layer, which wasn't the check's zero, they were 0.05 V off. The measured values were interpolated or scaled from other doses, and the other elements and quantities are unchecked at this one. No measured shift was compared for Th.", "limits": "There is no silicon channel, gate metal or fixed charge, and the layer was put at the interface by hand. The potentials have no explicit long-range electrostatics. PET-MAD's energies favour large dipoles more than r²SCAN's do, so it probably exaggerates differences between layers. The slab's free faces can set its gap. The melt's height is fixed by an assumed volume for each oxide, which the added thickness mostly repeats.", "note": "This is one small glass. Its step scatters from glass to glass by 0.6 to 1.2 V, depending on the layer, so only the mean of many is a prediction. A state's shares are as the DFT code divides it among the atoms, and another division would give other shares.", "zero_of_the_shifts": "The blank only adds HfO₂ to HfO₂, which should shift nothing, yet its vacuum step lies 0.21 ± 0.05 V from that of the stack with no layer, for an unknown cause. So the zero of these shifts is unsure by about that much, and those from the blank were mostly more negative than the measured ones.", "threshold_shift_of_all_cells_V": {"mean": -0.391, "standard_error": 0.071, "cells": 128, "mean_from_the_stack_with_no_layer": -0.178}, "r2SCAN": {"vacuum_step_hafnia_less_silica_eV": -2.862, "slab_gap_eV": 3.331, "highest_filled_state_shares": {"O": 0.95, "Si": 0.04, "Hf": 0.0, "Th": 0.0}, "lowest_empty_state_shares": {"O": 0.39, "Si": 0.0, "Hf": 0.61, "Th": 0.0}, "threshold_shift_V": 1.633, "largest_force_left_eV_per_angstrom": 1.524, "dopants": {"Th": {"effective_coordination_number": 4.73, "oxygen_bond_angstrom": 2.281, "share_of_its_oxygens_on_Si": 0.44, "share_of_its_oxygens_on_Hf": 0.56}}, "Si_O_Si_bridges": 42, "oxygens_on_one_Si": 12, "O_O_bonds": 0}, "structure_from_the_learned_potentials": {"cell_angstrom": [10.5, 10.5, 28.0], "elements": "O Si Si O O O Si O O O O Si O Si Si O Si Si O O O Si Si O O O O O O O O O Si O O O Si Si O O O Si O O O O Si O Si O Si O O O O Si O O Si Si O O Si Si O O Si O Si O O O Hf O O Hf O O Hf O O O Hf Hf Hf O O Hf O O Hf O O Hf O O O Hf O O O O O O Hf Hf O O O O O O O O O O O Hf Hf O O O O O O Hf Hf O O Hf O O Hf Hf Hf O O O O Hf O Hf Hf Hf O Th Th Th O O O O O O O Th", "tags": "110111100111101011111011101101111001010000000011000001100111110010010000122122112221122122111222111111122111211212221221112122122211222221111221111111111111", "positions_angstrom": [[1.62, 2.713, 9.629], [1.327, 9.271, 9.384], [0.545, 3.571, 8.822], [3.43, 3.679, 16.018], [10.294, 4.43, 9.99], [1.68, 1.123, 11.781], [6.129, 3.218, 11.168], [4.433, 6.752, 5.235], [5.133, 9.379, 5.731], [8.258, 9.584, 10.869], [4.904, 5.541, 9.451], [9.782, 5.798, 10.689], [0.646, 6.53, 11.215], [8.955, 9.348, 6.872], [6.796, 9.374, 11.471], [5.259, 4.156, 5.291], [2.694, 6.45, 13.702], [0.644, 1.101, 12.983], [4.096, 6.037, 14.505], [5.437, 2.031, 10.242], [8.866, 5.553, 12.009], [8.358, 6.497, 8.125], [2.157, 7.007, 10.846], [6.702, 2.454, 12.55], [5.54, 4.534, 11.967], [4.256, 7.725, 7.673], [8.931, 6.637, 9.617], [8.714, 8.795, 16.744], [6.817, 6.023, 8.049], [7.019, 1.812, 15.155], [1.796, 5.139, 13.774], [10.397, 9.316, 10.067], [6.05, 0.689, 9.407], [9.848, 2.943, 7.848], [9.446, 10.3, 8.086], [6.518, 7.796, 11.809], [4.066, 5.213, 5.669], [4.463, 4.783, 15.503], [5.896, 3.523, 7.702], [5.955, 1.586, 5.776], [10.474, 4.151, 5.559], [6.244, 3.152, 6.156], [1.408, 8.662, 7.909], [2.59, 8.597, 5.668], [10.284, 9.016, 5.946], [8.441, 7.936, 7.446], [6.827, 3.023, 14.081], [10.036, 1.246, 10.282], [6.064, 0.06, 6.39], [7.864, 3.404, 5.969], [1.165, 8.214, 6.376], [2.559, 4.74, 5.222], [1.379, 4.453, 7.725], [7.642, 0.889, 9.329], [1.934, 0.271, 9.279], [1.242, 4.994, 6.173], [0.971, 6.608, 6.205], [2.573, 6.333, 9.43], [1.155, 1.298, 10.218], [9.085, 10.458, 9.708], [5.692, 9.946, 10.421], [6.981, 4.045, 9.995], [9.262, 3.897, 6.633], [3.867, 6.323, 8.462], [2.28, 8.567, 10.503], [5.434, 0.229, 7.889], [4.122, 8.143, 6.074], [2.008, 7.731, 14.471], [6.134, 4.733, 8.763], [9.126, 5.378, 7.275], [7.634, 10.082, 6.233], [3.843, 5.244, 7.268], [3.891, 1.996, 17.101], [5.488, 7.599, 20.962], [5.487, 10.322, 20.768], [7.296, 1.899, 17.25], [8.988, 7.598, 20.96], [7.24, 5.113, 22.723], [9.056, 9.946, 18.586], [5.731, 3.134, 17.614], [8.99, 10.322, 20.769], [0.237, 2.672, 22.773], [8.988, 3.82, 22.35], [9.132, 5.027, 18.675], [2.734, 9.738, 14.828], [3.737, 5.113, 22.723], [8.986, 2.348, 20.96], [1.955, 10.242, 18.621], [3.737, 7.921, 22.775], [7.238, 2.671, 22.778], [3.671, 7.528, 17.466], [0.202, 0.92, 19.149], [2.416, 9.07, 16.722], [8.989, 9.069, 22.352], [0.239, 7.921, 22.775], [0.239, 10.364, 22.725], [3.655, 8.891, 18.93], [1.954, 5.02, 18.686], [9.914, 6.509, 14.647], [1.904, 1.318, 17.246], [7.289, 8.784, 18.801], [4.348, 8.99, 14.089], [0.252, 6.225, 19.169], [0.237, 5.114, 22.723], [1.989, 3.819, 22.35], [7.324, 7.412, 17.078], [3.791, 6.246, 19.108], [3.83, 0.927, 18.989], [7.238, 10.362, 22.725], [7.113, 5.86, 18.885], [5.425, 8.456, 17.078], [8.99, 5.073, 20.766], [4.994, 5.701, 16.845], [1.989, 10.322, 20.768], [5.489, 5.073, 20.767], [5.489, 2.348, 20.963], [7.256, 0.902, 19.084], [5.489, 3.82, 22.35], [7.238, 6.484, 21.249], [3.087, 6.752, 12.154], [6.906, 7.473, 15.093], [3.483, 3.688, 18.666], [1.989, 2.347, 20.96], [3.859, 0.784, 15.407], [3.738, 2.672, 22.776], [3.738, 1.233, 21.251], [5.254, 4.738, 18.688], [7.239, 7.921, 22.777], [1.987, 5.073, 20.767], [1.988, 9.069, 22.351], [8.57, 3.314, 17.822], [5.665, 0.578, 17.103], [0.237, 6.483, 21.249], [5.489, 9.069, 22.352], [0.237, 1.233, 21.25], [1.988, 7.599, 20.959], [3.738, 10.363, 22.726], [0.422, 3.767, 18.6], [0.338, 8.993, 18.379], [0.048, 2.258, 17.327], [2.059, 6.289, 17.097], [7.237, 1.233, 21.252], [3.738, 6.484, 21.249], [5.53, 9.896, 18.726], [6.764, 10.103, 12.935], [10.229, 4.442, 13.847], [6.116, 9.845, 14.904], [0.207, 7.561, 16.246], [0.126, 3.33, 15.752], [7.938, 4.195, 14.123], [5.603, 3.989, 14.673], [10.07, 2.188, 13.135], [9.073, 0.834, 17.069], [8.971, 6.188, 17.096], [1.014, 0.044, 14.088], [6.742, 6.074, 13.01]]}, "structure_after_r2SCAN": {"cell_angstrom": [10.5, 10.5, 28.0], "elements": "O Si Si O O O Si O O O O Si O Si Si O Si Si O O O Si Si O O O O O O O O O Si O O O Si Si O O O Si O O O O Si O Si O Si O O O O Si O O Si Si O O Si Si O O Si O Si O O O Hf O O Hf O O Hf O O O Hf Hf Hf O O Hf O O Hf O O Hf O O O Hf O O O O O O Hf Hf O O O O O O O O O O O Hf Hf O O O O O O Hf Hf O O Hf O O Hf Hf Hf O O O O Hf O Hf Hf Hf O Th Th Th O O O O O O O Th", "tags": "110111100111101011111011101101111001010000000011000001100111110010010000122122112221122122111222111111122111211212221221112122122211222221111221111111111111", "positions_angstrom": [[1.679, 2.755, 9.613], [1.464, 9.329, 9.376], [0.545, 3.571, 8.822], [3.29, 2.808, 15.587], [10.336, 4.418, 10.002], [1.555, 0.956, 11.679], [5.881, 2.973, 11.018], [4.433, 6.752, 5.235], [5.133, 9.379, 5.731], [8.337, 9.492, 10.689], [4.911, 5.571, 9.461], [9.786, 5.772, 10.668], [0.553, 6.692, 11.081], [8.955, 9.348, 6.872], [6.893, 9.139, 11.308], [5.259, 4.156, 5.291], [2.426, 5.681, 13.31], [0.334, 0.146, 12.41], [3.69, 5.276, 14.296], [5.22, 1.877, 10.024], [8.9, 5.304, 11.932], [8.358, 6.497, 8.125], [2.113, 6.948, 10.718], [6.538, 2.056, 12.227], [5.175, 4.151, 11.865], [4.256, 7.725, 7.673], [8.882, 6.607, 9.634], [8.42, 7.927, 16.367], [6.817, 6.023, 8.049], [6.797, 1.184, 14.829], [1.594, 4.36, 13.021], [10.615, 9.634, 10.273], [6.023, 0.582, 9.373], [9.848, 2.943, 7.848], [9.446, 10.3, 8.086], [6.699, 7.548, 11.653], [4.066, 5.213, 5.669], [4.243, 4.012, 15.143], [5.896, 3.523, 7.702], [5.955, 1.586, 5.776], [10.474, 4.151, 5.559], [6.244, 3.152, 6.156], [1.408, 8.662, 7.909], [2.59, 8.597, 5.668], [10.284, 9.016, 5.946], [8.441, 7.936, 7.446], [6.704, 2.442, 13.798], [10.053, 1.431, 10.06], [6.064, 0.06, 6.39], [7.864, 3.404, 5.969], [1.165, 8.214, 6.376], [2.559, 4.74, 5.222], [1.379, 4.453, 7.725], [7.603, 0.945, 9.37], [2.063, 0.319, 9.153], [1.242, 4.994, 6.173], [0.971, 6.608, 6.205], [2.492, 6.309, 9.292], [1.206, 1.306, 10.095], [9.074, 10.596, 9.662], [5.77, 9.756, 10.306], [6.856, 3.98, 10.057], [9.262, 3.897, 6.633], [3.867, 6.323, 8.462], [2.392, 8.523, 10.461], [5.434, 0.229, 7.889], [4.122, 8.143, 6.074], [1.687, 6.888, 14.15], [6.134, 4.733, 8.763], [9.126, 5.378, 7.275], [7.634, 10.082, 6.233], [3.843, 5.244, 7.268], [3.611, 1.124, 16.688], [5.193, 6.631, 20.566], [5.192, 9.354, 20.372], [7.033, 1.048, 16.868], [8.692, 6.63, 20.564], [6.944, 4.144, 22.327], [8.77, 9.056, 18.171], [5.462, 2.226, 17.314], [8.695, 9.354, 20.372], [-0.058, 1.704, 22.377], [8.692, 2.851, 21.954], [8.837, 4.134, 18.274], [2.465, 8.868, 14.385], [3.441, 4.145, 22.327], [8.69, 1.38, 20.564], [1.67, 9.325, 18.2], [3.442, 6.953, 22.379], [6.942, 1.703, 22.382], [3.381, 6.644, 17.06], [-0.096, -0.003, 18.751], [2.136, 8.207, 16.329], [8.694, 8.1, 21.956], [-0.057, 6.953, 22.378], [-0.057, 9.395, 22.329], [3.362, 7.974, 18.546], [1.664, 4.117, 18.285], [9.926, 5.33, 14.434], [1.632, 0.43, 16.874], [6.991, 7.875, 18.424], [4.12, 8.166, 13.707], [-0.042, 5.307, 18.78], [-0.059, 4.145, 22.327], [1.693, 2.85, 21.953], [7.021, 6.557, 16.727], [3.487, 5.34, 18.729], [3.567, 0.001, 18.588], [6.942, 9.393, 22.329], [6.822, 4.953, 18.561], [5.136, 7.598, 16.692], [8.694, 4.104, 20.369], [4.769, 4.878, 16.516], [1.693, 9.353, 20.372], [5.193, 4.105, 20.371], [5.193, 1.38, 20.566], [6.98, -0.015, 18.702], [5.193, 2.851, 21.954], [6.942, 5.516, 20.853], [2.985, 6.341, 11.939], [6.67, 6.727, 14.706], [3.181, 2.788, 18.234], [1.693, 1.379, 20.564], [3.564, -0.078, 15.02], [3.442, 1.704, 22.38], [3.442, 0.264, 20.855], [4.959, 3.846, 18.305], [6.943, 6.952, 22.381], [1.692, 4.104, 20.37], [1.693, 8.1, 21.954], [8.325, 2.452, 17.356], [5.428, -0.302, 16.675], [-0.058, 5.515, 20.853], [5.193, 8.101, 21.956], [-0.059, 0.265, 20.854], [1.692, 6.631, 20.562], [3.442, 9.394, 22.33], [0.136, 2.87, 18.16], [0.047, 8.084, 17.979], [-0.216, 1.374, 16.884], [1.781, 5.404, 16.729], [6.942, 0.265, 20.855], [3.442, 5.516, 20.853], [5.229, 9.011, 18.313], [6.755, 9.815, 12.782], [10.114, 3.418, 13.338], [5.853, 9.075, 14.523], [-0.063, 6.648, 15.894], [0.01, 2.365, 15.285], [7.881, 3.548, 13.802], [5.529, 3.42, 14.405], [9.667, 1.044, 12.881], [8.786, -0.049, 16.658], [8.638, 5.34, 16.75], [0.86, -1.01, 13.335], [6.731, 5.594, 12.637]]}, "run_times": ["melt and quench of 2 cells with the learned potential PET-MAD, 64 runs (156 atoms): 2,173 to 4,870 s each on 4 vCPUs (AMD EPYC, Intel Xeon).", "r²SCAN relaxation, 128 runs (156 atoms): 116 to 802 s each on 16 vCPUs (AMD EPYC, Intel Xeon).", "HSE06 single point, 4 runs (156 atoms): 356 to 681 s each on 16 vCPUs (AMD EPYC, Intel Xeon)."]}